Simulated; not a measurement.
{"material": "amorphous Si₀.₇Hf₀.₃O₂ on SiGe", "family": "amorphous insulators on silicon, germanium and other cubic channels", "design": {"channel": "SiGe", "host": "Si", "guest": "Hf", "share": 0.3, "nitrogen": 0}, "what": "one periodic stack of amorphous Si₀.₇Hf₀.₃O₂ and SiGe(001), with two interfaces", "formula": "Hf13Ge44O102Si74", "method": "A stack is periodic, with two abrupt interfaces on SiGe(001), and has no native oxide, interlayer, hydrogen or fixed charge. The insulator has just enough extra anions to take the electrons of the faces' cut bonds. The channel is an unstrained, ordered cell of eight atoms, and not a random alloy. The insulator was melted and quenched between the faces by the learned potential PET-MAD, with every mass set to 25 u, under restraints that keep the channel whole, its back bonds free of anions, the anions apart and the film unpolarised. Then r²SCAN relaxed it for up to about eight steps at one k-point, with the channel's inner planes held, and lined up the two sides by the potentials at their atoms. The insulator's edges are medians over 6 cells of the glass alone, which PET-MAD quenched and r²SCAN relaxed. They are from PBE0 with 1/ε∞ of exact exchange, in one snapshot of PET-MAD's zero-point and 300 K vibrations. The channel's edges are HSE06's at r²SCAN's lattice, with the valence edge raised as spin–orbit coupling raises r²SCAN's. The code is our DFT code, but for the channel's lattice and spin–orbit shift and the glass's ε∞, which are VASP's.", "check_against_measurements": {"summary": "This method failed its check, against internal photoemission from one group on 12 channels and photoemission from seven groups on silicon. Between channels, a change in the insulator's conduction edge over the channel's valence edge was 0.68 eV off (root mean square), where 0.5 was allowed and predicting no change gives 0.70. A change of insulator was 0.69 eV off for electrons, against 0.64, and 0.87 for holes, against 0.92. Without silica, both were about twice as far off as predicting no change. Against internal photoemission, the conduction edges of insulators other than silica lay 0.5 eV too low on silicon, on average, and 0.5 eV too high on germanium. Barriers for holes were 0.7 eV too high on average, and Al₂O₃'s and HfO₂'s on silicon 0.9 to 2.3 eV too high. Nine of the alloy channels weren't compared, SiGe among them. The channel's gap, which the barrier for electrons subtracts, is unchecked, as are the density, the permittivity and the bonds.", "properties": {}}, "caveats": ["The potential feels no long-range field, and it sets where the ions near the interface end up, and so the interface's dipole. Melting eight pairs again in r²SCAN moved their mean barriers by up to 0.7 eV, and the standard errors leave that out.", "A stack has a gap if r²SCAN gives it over 0.3 eV at its one k-point. The others are averaged in, and the mean is unsound if they are the majority.", "By our own rule, a cell is partly crystallised if its cations' strongest Bragg peak is over half a perfect crystal's. Glassy ones have 0.15 to 0.4 of it, and some lie between.", "The hybrid's gaps of these glasses can miss those of real films by about 2 eV either way. Silica's is 9.9 eV against a measured 8.9 (Afanas'ev and Stesmans, 2000)."], "this_stack": {"electron_barrier_ev": 2.855, "hole_barrier_ev": 4.71, "r2scan_gap_at_one_k_point_ev": 0.503}, "mean_of_all_stacks": {"electron_barrier_ev": 2.915, "hole_barrier_ev": 4.651, "percent_with_a_gap": 90.0}, "partly_crystallised": false, "strongest_bragg_peak_of_the_cations": 0.319, "mean_atom_of_the_channel_faces": {"bonds_to_insulator_anions": 2.0, "bonds_to_insulator_cations": 0.0, "bonds_along_the_face": 0.0, "share_with_under_four_bonds": 0.125}, "largest_force_left_ev_angstrom": 0.07, "quench_ps": 13.8, "structure_from_learned_potential": {"lattice_angstrom": [[11.106, 0.0, 0.0], [0.0, 11.106, 0.0], [0.0, 0.0, 33.638]], "sites_fractional": [["Si", 0.0424, 0.0234, 0.4076], ["Ge", 0.2358, 0.2356, 0.3934], ["Si", 0.977, 0.4739, 0.4197], ["Ge", 0.2672, 0.7855, 0.4069], ["Si", 0.4501, 0.0059, 0.4359], ["Ge", 0.7504, 0.2713, 0.4167], ["Si", 0.5165, 0.498, 0.4163], ["Ge", 0.7044, 0.7206, 0.4041], ["Si", 0.1086, 0.3874, 0.3699], ["Ge", 0.4043, 0.1117, 0.3704], ["Si", 0.1308, 0.8874, 0.3635], ["Ge", 0.3827, 0.6209, 0.3754], ["Si", 0.6219, 0.3784, 0.3701], ["Ge", 0.8729, 0.1214, 0.3766], ["Si", 0.5967, 0.8867, 0.3744], ["Ge", 0.8857, 0.6261, 0.3765], ["Si", 0.995, 0.2468, 0.3313], ["Ge", 0.2585, 0.0103, 0.3266], ["Si", 0.0035, 0.7509, 0.3306], ["Ge", 0.2473, 0.5062, 0.3317], ["Si", 0.5078, 0.2524, 0.3292], ["Ge", 0.7436, 0.9962, 0.3335], ["Si", 0.5018, 0.7469, 0.3313], ["Ge", 0.7523, 0.5049, 0.3313], ["Si", 0.1223, 0.125, 0.2889], ["Ge", 0.3778, 0.375, 0.2889], ["Si", 0.1223, 0.625, 0.2889], ["Ge", 0.3778, 0.875, 0.2889], ["Si", 0.6223, 0.125, 0.2889], ["Ge", 0.8778, 0.375, 0.2889], ["Si", 0.6223, 0.625, 0.2889], ["Ge", 0.8778, 0.875, 0.2889], ["Si", 0.0027, 0.0, 0.2476], ["Ge", 0.2472, 0.25, 0.2476], ["Si", 0.0027, 0.5, 0.2476], ["Ge", 0.2472, 0.75, 0.2476], ["Si", 0.5027, 0.0, 0.2476], ["Ge", 0.7472, 0.25, 0.2476], ["Si", 0.5027, 0.5, 0.2476], ["Ge", 0.7472, 0.75, 0.2476], ["Si", 0.1223, 0.375, 0.2064], ["Ge", 0.3778, 0.125, 0.2064], ["Si", 0.1223, 0.875, 0.2064], ["Ge", 0.3778, 0.625, 0.2064], ["Si", 0.6223, 0.375, 0.2064], ["Ge", 0.8778, 0.125, 0.2064], ["Si", 0.6223, 0.875, 0.2064], ["Ge", 0.8778, 0.625, 0.2064], ["Si", 0.0027, 0.25, 0.1651], ["Ge", 0.2472, 0.0, 0.1651], ["Si", 0.0027, 0.75, 0.1651], ["Ge", 0.2472, 0.5, 0.1651], ["Si", 0.5027, 0.25, 0.1651], ["Ge", 0.7472, 0.0, 0.1651], ["Si", 0.5027, 0.75, 0.1651], ["Ge", 0.7472, 0.5, 0.1651], ["Si", 0.1223, 0.125, 0.1238], ["Ge", 0.3778, 0.375, 0.1238], ["Si", 0.1223, 0.625, 0.1238], ["Ge", 0.3778, 0.875, 0.1238], ["Si", 0.6223, 0.125, 0.1238], ["Ge", 0.8778, 0.375, 0.1238], ["Si", 0.6223, 0.625, 0.1238], ["Ge", 0.8778, 0.875, 0.1238], ["Si", 0.0064, 0.9988, 0.0808], ["Ge", 0.251, 0.2456, 0.0802], ["Si", 0.0087, 0.4976, 0.0825], ["Ge", 0.2472, 0.7457, 0.0837], ["Si", 0.5048, 0.0023, 0.0842], ["Ge", 0.7479, 0.2455, 0.0808], ["Si", 0.5058, 0.494, 0.081], ["Ge", 0.7517, 0.7448, 0.0827], ["Si", 0.1307, 0.3817, 0.0388], ["Ge", 0.4033, 0.1376, 0.0406], ["Si", 0.1261, 0.8666, 0.041], ["Ge", 0.3826, 0.627, 0.0431], ["Si", 0.6112, 0.3563, 0.0375], ["Ge", 0.8868, 0.1272, 0.0382], ["Si", 0.6268, 0.8752, 0.0451], ["Ge", 0.889, 0.6253, 0.0417], ["Si", 0.9889, 0.281, 0.9993], ["Ge", 0.2927, 0.9722, 0.0097], ["Si", 0.0241, 0.7268, 0.9973], ["Ge", 0.2464, 0.5308, 0.9958], ["Si", 0.5569, 0.2235, 0.9788], ["Ge", 0.7418, 0.0008, 0.0004], ["Si", 0.4916, 0.7691, 0.0054], ["Ge", 0.7674, 0.4778, 0.0051], ["O", 0.6224, 0.0963, 0.9856], ["O", 0.108, 0.8252, 0.8512], ["O", 0.6377, 0.3047, 0.949], ["Si", 0.9208, 0.9212, 0.7135], ["Si", 0.6644, 0.4348, 0.734], ["O", 0.7106, 0.4332, 0.5385], ["O", 0.0247, 0.4993, 0.4646], ["O", 0.4699, 0.2822, 0.5293], ["O", 0.763, 0.6938, 0.5172], ["Si", 0.3781, 0.7133, 0.8277], ["O", 0.151, 0.9293, 0.5846], ["O", 0.6918, 0.2649, 0.4648], ["O", 0.8233, 0.6618, 0.5928], ["O", 0.1247, 0.6309, 0.983], ["O", 0.1565, 0.4533, 0.8491], ["O", 0.3349, 0.0784, 0.6046], ["O", 0.9219, 0.6934, 0.8318], ["Si", 0.1888, 0.9809, 0.9242], ["Si", 0.0605, 0.4345, 0.7633], ["O", 0.4785, 0.972, 0.7747], ["Si", 0.96, 0.8271, 0.8465], ["Si", 0.783, 0.6285, 0.6372], ["O", 0.6095, 0.2644, 0.5874], ["O", 0.4354, 0.2018, 0.9531], ["O", 0.2135, 0.7407, 0.7167], ["O", 0.7028, 0.5549, 0.711], ["Si", 0.0669, 0.927, 0.5459], ["O", 0.5424, 0.5788, 0.906], ["O", 0.6852, 0.5153, 0.6254], ["Hf", 0.3832, 0.5051, 0.8954], ["Si", 0.1714, 0.3237, 0.8686], ["Si", 0.8387, 0.8249, 0.9308], ["O", 0.4826, 0.8134, 0.8305], ["O", 0.8708, 0.7901, 0.7282], ["O", 0.064, 0.2308, 0.9611], ["Si", 0.6408, 0.6318, 0.9367], ["Si", 0.8257, 0.011, 0.7934], ["O", 0.0498, 0.259, 0.883], ["O", 0.3031, 0.1363, 0.7728], ["O", 0.5721, 0.9815, 0.4605], ["O", 0.6044, 0.9114, 0.6066], ["O", 0.6137, 0.296, 0.8074], ["O", 0.0927, 0.2554, 0.5749], ["Si", 0.2034, 0.8804, 0.6998], ["Si", 0.0745, 0.8217, 0.4695], ["Si", 0.1037, 0.4125, 0.4942], ["O", 0.5493, 0.6944, 0.5729], ["Si", 0.8523, 0.8051, 0.5117], ["O", 0.7346, 0.7277, 0.9185], ["O", 0.2857, 0.0375, 0.8941], ["O", 0.0182, 0.4139, 0.7184], ["O", 0.8807, 0.3725, 0.9804], ["Hf", 0.6918, 0.9493, 0.6565], ["O", 0.8608, 0.4421, 0.8724], ["O", 0.3746, 0.3598, 0.7901], ["Hf", 0.6935, 0.5983, 0.5593], ["Si", 0.2345, 0.6556, 0.7549], ["O", 0.8667, 0.19, 0.9234], ["O", 0.7191, 0.7414, 0.6585], ["O", 0.7708, 0.3715, 0.7577], ["Si", 0.1037, 0.1924, 0.5313], ["O", 0.6056, 0.7561, 0.77], ["O", 0.9601, 0.4302, 0.7994], ["O", 0.2687, 0.337, 0.9042], ["O", 0.8488, 0.3211, 0.6434], ["O", 0.3015, 0.3615, 0.5875], ["O", 0.8663, 0.0148, 0.7469], ["O", 0.5105, 0.1393, 0.8617], ["O", 0.9423, 0.77, 0.96], ["Si", 0.2678, 0.2622, 0.7918], ["Si", 0.1584, 0.3859, 0.5811], ["O", 0.4748, 0.3572, 0.8741], ["O", 0.8985, 0.8593, 0.8889], ["O", 0.7664, 0.9117, 0.4948], ["O", 0.242, 0.8957, 0.6535], ["O", 0.8649, 0.957, 0.6706], ["Si", 0.5727, 0.2669, 0.8518], ["O", 0.622, 0.8915, 0.7044], ["O", 0.8683, 0.3802, 0.4216], ["O", 0.9269, 0.931, 0.8157], ["Hf", 0.7962, 0.3176, 0.8136], ["O", 0.1607, 0.736, 0.4432], ["O", 0.0343, 0.2834, 0.5], ["O", 0.693, 0.9513, 0.8037], ["O", 0.5445, 0.8918, 0.5314], ["O", 0.4246, 0.571, 0.8226], ["O", 0.0387, 0.064, 0.5319], ["O", 0.2261, 0.3898, 0.4693], ["Hf", 0.3609, 0.2799, 0.4825], ["O", 0.0825, 0.6311, 0.894], ["O", 0.1013, 0.4451, 0.6203], ["O", 0.4695, 0.2697, 0.6486], ["Si", 0.6364, 0.9718, 0.505], ["Si", 0.1678, 0.7441, 0.8863], ["Hf", 0.6493, 0.2748, 0.5225], ["Si", 0.5195, 0.8369, 0.5761], ["O", 0.3573, 0.8944, 0.4339], ["O", 0.731, 0.5219, 0.9525], ["O", 0.134, 0.4621, 0.5391], ["O", 0.1894, 0.8344, 0.9231], ["O", 0.0296, 0.9453, 0.4473], ["O", 0.0565, 0.0377, 0.9133], ["O", 0.1344, 0.1341, 0.417], ["O", 0.5712, 0.6919, 0.9737], ["Si", 0.2785, 0.9412, 0.6086], ["Si", 0.4263, 0.491, 0.7803], ["O", 0.1519, 0.3224, 0.7715], ["O", 0.3444, 0.5609, 0.7477], ["O", 0.0676, 0.9242, 0.7097], ["O", 0.7067, 0.2814, 0.8711], ["O", 0.2452, 0.1924, 0.5194], ["O", 0.6143, 0.6057, 0.4282], ["Si", 0.5393, 0.2066, 0.686], ["O", 0.2801, 0.7373, 0.7928], ["O", 0.3018, 0.9599, 0.7233], ["O", 0.2166, 0.0293, 0.9679], ["O", 0.6146, 0.3339, 0.6994], ["O", 0.1411, 0.8603, 0.5101], ["Hf", 0.4178, 0.2314, 0.5913], ["Hf", 0.978, 0.4277, 0.6618], ["Si", 0.0086, 0.1725, 0.9203], ["O", 0.2432, 0.2317, 0.8387], ["O", 0.4626, 0.4098, 0.4495], ["Hf", 0.6776, 0.3387, 0.6354], ["O", 0.3053, 0.6897, 0.8712], ["O", 0.3785, 0.853, 0.589], ["O", 0.3217, 0.5246, 0.9486], ["O", 0.8361, 0.1498, 0.8086], ["Hf", 0.7046, 0.7361, 0.7208], ["O", 0.4627, 0.1391, 0.7184], ["Hf", 0.3801, 0.1854, 0.8985], ["Si", 0.3886, 0.0474, 0.7475], ["O", 0.9364, 0.8588, 0.548], ["O", 0.1203, 0.5705, 0.7673], ["Hf", 0.9907, 0.5408, 0.8507], ["O", 0.6463, 0.1322, 0.6644], ["Hf", 0.7838, 0.3467, 0.9207], ["O", 0.8984, 0.58, 0.6612], ["O", 0.3948, 0.8624, 0.9863], ["O", 0.3952, 0.1279, 0.455], ["Si", 0.5693, 0.875, 0.7944], ["O", 0.5561, 0.4784, 0.7621], ["O", 0.7789, 0.9376, 0.9533], ["O", 0.6619, 0.0974, 0.5266], ["O", 0.9471, 0.7567, 0.478]]}, "structure_after_r2scan": {"lattice_angstrom": [[11.106, 0.0, 0.0], [0.0, 11.106, 0.0], [0.0, 0.0, 33.638]], "sites_fractional": [["Si", 0.0382, 0.0224, 0.4073], ["Ge", 0.229, 0.2367, 0.3934], ["Si", 0.9675, 0.473, 0.4207], ["Ge", 0.262, 0.7874, 0.4068], ["Si", 0.4242, 0.0206, 0.4365], ["Ge", 0.7451, 0.2707, 0.4154], ["Si", 0.5136, 0.5028, 0.4133], ["Ge", 0.6977, 0.7207, 0.4016], ["Si", 0.102, 0.3882, 0.37], ["Ge", 0.4024, 0.1153, 0.3721], ["Si", 0.1279, 0.8872, 0.3632], ["Ge", 0.3759, 0.6243, 0.3754], ["Si", 0.6211, 0.3793, 0.3693], ["Ge", 0.867, 0.1191, 0.3776], ["Si", 0.5959, 0.8815, 0.3709], ["Ge", 0.8844, 0.6297, 0.3784], ["Si", 0.9913, 0.2439, 0.3315], ["Ge", 0.2587, 0.0106, 0.3273], ["Si", 0.0016, 0.7496, 0.3304], ["Ge", 0.2446, 0.5042, 0.3315], ["Si", 0.5073, 0.251, 0.3293], ["Ge", 0.7435, 0.9943, 0.3322], ["Si", 0.4973, 0.7433, 0.33], ["Ge", 0.7532, 0.506, 0.3313], ["Si", 0.1223, 0.125, 0.2889], ["Ge", 0.3778, 0.375, 0.2889], ["Si", 0.1223, 0.625, 0.2889], ["Ge", 0.3778, 0.875, 0.2889], ["Si", 0.6223, 0.125, 0.2889], ["Ge", 0.8778, 0.375, 0.2889], ["Si", 0.6223, 0.625, 0.2889], ["Ge", 0.8778, 0.875, 0.2889], ["Si", 0.0027, 0.0, 0.2476], ["Ge", 0.2472, 0.25, 0.2476], ["Si", 0.0027, 0.5, 0.2476], ["Ge", 0.2472, 0.75, 0.2476], ["Si", 0.5027, 0.0, 0.2476], ["Ge", 0.7472, 0.25, 0.2476], ["Si", 0.5027, 0.5, 0.2476], ["Ge", 0.7472, 0.75, 0.2476], ["Si", 0.1223, 0.375, 0.2064], ["Ge", 0.3778, 0.125, 0.2064], ["Si", 0.1223, 0.875, 0.2064], ["Ge", 0.3778, 0.625, 0.2064], ["Si", 0.6223, 0.375, 0.2064], ["Ge", 0.8778, 0.125, 0.2064], ["Si", 0.6223, 0.875, 0.2064], ["Ge", 0.8778, 0.625, 0.2064], ["Si", 0.0027, 0.25, 0.1651], ["Ge", 0.2472, 0.0, 0.1651], ["Si", 0.0027, 0.75, 0.1651], ["Ge", 0.2472, 0.5, 0.1651], ["Si", 0.5027, 0.25, 0.1651], ["Ge", 0.7472, 0.0, 0.1651], ["Si", 0.5027, 0.75, 0.1651], ["Ge", 0.7472, 0.5, 0.1651], ["Si", 0.1223, 0.125, 0.1238], ["Ge", 0.3778, 0.375, 0.1238], ["Si", 0.1223, 0.625, 0.1238], ["Ge", 0.3778, 0.875, 0.1238], ["Si", 0.6223, 0.125, 0.1238], ["Ge", 0.8778, 0.375, 0.1238], ["Si", 0.6223, 0.625, 0.1238], ["Ge", 0.8778, 0.875, 0.1238], ["Si", 0.003, 0.0018, 0.0814], ["Ge", 0.2478, 0.2483, 0.0809], ["Si", 0.0056, 0.5021, 0.0824], ["Ge", 0.2439, 0.7488, 0.0841], ["Si", 0.5001, 0.0062, 0.0848], ["Ge", 0.7462, 0.2478, 0.081], ["Si", 0.5017, 0.4969, 0.0812], ["Ge", 0.7481, 0.7499, 0.083], ["Si", 0.1292, 0.3863, 0.0386], ["Ge", 0.4017, 0.1451, 0.0412], ["Si", 0.1232, 0.8728, 0.0417], ["Ge", 0.3812, 0.6328, 0.0432], ["Si", 0.6101, 0.3619, 0.038], ["Ge", 0.8856, 0.1315, 0.0381], ["Si", 0.6245, 0.8832, 0.0455], ["Ge", 0.8865, 0.6338, 0.0419], ["Si", 0.9835, 0.2888, 0.9999], ["Ge", 0.2865, 0.9826, 0.0117], ["Si", 0.0217, 0.736, 0.9984], ["Ge", 0.243, 0.54, 0.996], ["Si", 0.5608, 0.2427, 0.9801], ["Ge", 0.7367, 0.0119, 0.001], ["Si", 0.4861, 0.7809, 0.0068], ["Ge", 0.7629, 0.4871, 0.0075], ["O", 0.6224, 0.1118, 0.985], ["O", 0.1015, 0.8463, 0.85], ["O", 0.6325, 0.3163, 0.9456], ["Si", 0.8991, 0.9171, 0.7068], ["Si", 0.6365, 0.4355, 0.7276], ["O", 0.709, 0.4295, 0.5363], ["O", 0.0145, 0.4995, 0.4658], ["O", 0.4654, 0.299, 0.5257], ["O", 0.7536, 0.6962, 0.5127], ["Si", 0.369, 0.7256, 0.8237], ["O", 0.1317, 0.9197, 0.5849], ["O", 0.6789, 0.2607, 0.4628], ["O", 0.8099, 0.6588, 0.5882], ["O", 0.1223, 0.6408, 0.9837], ["O", 0.1605, 0.4687, 0.8492], ["O", 0.3165, 0.0766, 0.6006], ["O", 0.9202, 0.7024, 0.8335], ["Si", 0.1902, 0.0039, 0.925], ["Si", 0.0427, 0.4422, 0.7649], ["O", 0.4619, 0.9799, 0.7677], ["Si", 0.953, 0.8385, 0.8466], ["Si", 0.7613, 0.6275, 0.6319], ["O", 0.5905, 0.2589, 0.5835], ["O", 0.4291, 0.2275, 0.959], ["O", 0.1961, 0.7424, 0.7141], ["O", 0.6667, 0.5555, 0.7037], ["Si", 0.0568, 0.924, 0.5439], ["O", 0.5388, 0.5945, 0.9061], ["O", 0.6624, 0.5171, 0.6193], ["Hf", 0.3778, 0.5261, 0.8948], ["Si", 0.1762, 0.3378, 0.8684], ["Si", 0.8375, 0.8365, 0.9318], ["O", 0.472, 0.8271, 0.8251], ["O", 0.8435, 0.7883, 0.7215], ["O", 0.0531, 0.2442, 0.96], ["Si", 0.6356, 0.6446, 0.9381], ["Si", 0.8136, 0.0094, 0.7882], ["O", 0.0528, 0.2763, 0.8822], ["O", 0.2886, 0.1454, 0.7716], ["O", 0.5545, 0.0016, 0.4569], ["O", 0.5849, 0.9125, 0.5998], ["O", 0.6013, 0.2864, 0.8062], ["O", 0.078, 0.2549, 0.5764], ["Si", 0.1847, 0.8799, 0.6958], ["Si", 0.069, 0.8182, 0.4682], ["Si", 0.0939, 0.4203, 0.4972], ["O", 0.5368, 0.6947, 0.5661], ["Si", 0.8391, 0.81, 0.5061], ["O", 0.732, 0.7397, 0.9211], ["O", 0.2918, 0.0674, 0.8981], ["O", 0.9941, 0.4221, 0.7205], ["O", 0.8713, 0.3776, 0.9826], ["Hf", 0.6659, 0.9529, 0.6502], ["O", 0.8893, 0.4847, 0.8929], ["O", 0.3587, 0.3707, 0.786], ["Hf", 0.6825, 0.5977, 0.5534], ["Si", 0.2211, 0.6612, 0.7528], ["O", 0.8619, 0.2065, 0.9182], ["O", 0.6969, 0.7428, 0.6516], ["O", 0.75, 0.3706, 0.748], ["Si", 0.109, 0.1947, 0.5334], ["O", 0.5829, 0.7609, 0.7633], ["O", 0.9412, 0.4387, 0.8016], ["O", 0.2716, 0.3537, 0.9045], ["O", 0.8161, 0.323, 0.6451], ["O", 0.2809, 0.3716, 0.5891], ["O", 0.8587, 0.0092, 0.7424], ["O", 0.5404, 0.1669, 0.8735], ["O", 0.9422, 0.7813, 0.9608], ["Si", 0.2546, 0.2716, 0.7908], ["Si", 0.1361, 0.3892, 0.5839], ["O", 0.4712, 0.3788, 0.8715], ["O", 0.8958, 0.8713, 0.8896], ["O", 0.7486, 0.9111, 0.4879], ["O", 0.2395, 0.8955, 0.6513], ["O", 0.8378, 0.9604, 0.6656], ["Si", 0.5791, 0.2926, 0.8533], ["O", 0.5937, 0.8909, 0.697], ["O", 0.8614, 0.3777, 0.4252], ["O", 0.9094, 0.9353, 0.8145], ["Hf", 0.7794, 0.3161, 0.8024], ["O", 0.156, 0.7321, 0.4427], ["O", 0.0448, 0.2811, 0.4998], ["O", 0.6784, 0.9546, 0.7963], ["O", 0.5263, 0.8933, 0.5247], ["O", 0.4155, 0.5837, 0.8193], ["O", 0.0508, 0.0638, 0.5302], ["O", 0.2246, 0.4132, 0.4767], ["Hf", 0.3563, 0.2987, 0.4801], ["O", 0.0911, 0.6525, 0.8938], ["O", 0.0752, 0.4392, 0.6241], ["O", 0.4459, 0.2719, 0.6413], ["Si", 0.6214, 0.9752, 0.4999], ["Si", 0.1692, 0.7685, 0.8844], ["Hf", 0.6435, 0.2726, 0.5207], ["Si", 0.5023, 0.8361, 0.5691], ["O", 0.3453, 0.8985, 0.435], ["O", 0.7187, 0.5336, 0.9562], ["O", 0.1039, 0.4679, 0.5433], ["O", 0.1966, 0.8581, 0.9206], ["O", 0.0339, 0.9474, 0.4481], ["O", 0.0577, 0.0556, 0.9121], ["O", 0.1297, 0.1334, 0.4161], ["O", 0.5617, 0.7057, 0.9739], ["Si", 0.2646, 0.9385, 0.6051], ["Si", 0.4139, 0.5007, 0.7778], ["O", 0.1323, 0.3288, 0.7734], ["O", 0.3348, 0.5717, 0.7448], ["O", 0.0444, 0.9154, 0.7003], ["O", 0.7157, 0.3447, 0.8641], ["O", 0.2557, 0.2075, 0.5286], ["O", 0.6132, 0.606, 0.4273], ["Si", 0.5066, 0.2075, 0.6796], ["O", 0.2661, 0.7456, 0.7902], ["O", 0.2655, 0.9656, 0.7238], ["O", 0.2077, 0.0419, 0.9704], ["O", 0.5782, 0.3353, 0.6954], ["O", 0.1307, 0.8479, 0.5106], ["Hf", 0.3883, 0.2334, 0.5822], ["Hf", 0.9476, 0.4256, 0.6638], ["Si", 0.0044, 0.1891, 0.9179], ["O", 0.2439, 0.2453, 0.8382], ["O", 0.4578, 0.4161, 0.4472], ["Hf", 0.6472, 0.3409, 0.631], ["O", 0.3047, 0.7107, 0.8685], ["O", 0.3618, 0.8512, 0.5833], ["O", 0.3184, 0.5426, 0.9481], ["O", 0.8228, 0.1502, 0.8015], ["Hf", 0.677, 0.7371, 0.7132], ["O", 0.4247, 0.1403, 0.7106], ["Hf", 0.3927, 0.2097, 0.9032], ["Si", 0.362, 0.0534, 0.7436], ["O", 0.9193, 0.8699, 0.5426], ["O", 0.1096, 0.5751, 0.7674], ["Hf", 0.9933, 0.5543, 0.8549], ["O", 0.6178, 0.1321, 0.661], ["Hf", 0.7849, 0.3663, 0.9213], ["O", 0.871, 0.5784, 0.6588], ["O", 0.3877, 0.8729, 0.9882], ["O", 0.3616, 0.1343, 0.4584], ["Si", 0.553, 0.8824, 0.7872], ["O", 0.5465, 0.4798, 0.7622], ["O", 0.781, 0.9509, 0.9544], ["O", 0.6529, 0.094, 0.5248], ["O", 0.937, 0.7595, 0.4739]]}, "definitions": "The barrier for holes is the channel's valence edge less the insulator's, and that for electrons is the insulator's conduction edge less the channel's. By our own rule, the glass's valence edge passes over one filled level for every 20 anions, which in oxides usually puts it 0.2 to 0.7 eV under the highest, and with nitrogen can put it further. Its conduction edge passes over up to as many empty levels that are spread over fewer than ten atoms.", "run_times": ["r²SCAN and HSE06 on the channel's crystal in our DFT code (8 atoms): 40 s on 16 vCPUs (AMD EPYC).", "melt, quench and vibrations of the glass with PET-MAD, 6 runs (111 atoms): 2,100 to 2,562 s each on 4 vCPUs (AMD EPYC).", "r²SCAN relaxation of the glass in our DFT code, 6 runs (111 atoms): 136 to 384 s each on 16 vCPUs (AMD EPYC, Intel Xeon).", "levels of the glass in our DFT code, once with HSE06 and twice with dielectric-dependent PBE0, 6 runs (111 atoms): 381 to 595 s each on 16 vCPUs (AMD EPYC, Intel Xeon).", "melt and quench of the insulator on the channel with PET-MAD, 10 runs (233 atoms): 739 to 1,615 s each on 16 vCPUs (AMD EPYC, Intel Xeon).", "r²SCAN relaxation of the stack in our DFT code, 10 runs (233 atoms): 182 to 507 s each on 16 vCPUs (AMD EPYC, Intel Xeon)."]}